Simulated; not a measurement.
{"formula": "Tl3BiF6", "space_group": "C2/m", "property": "refractive index and optical absorption", "method": {"name": "r²SCAN with spin–orbit coupling, by independent particles, with the shift that would give HSE06's gap without the coupling, and without excitons, local fields or phonons", "program": "dft", "known_error": "In our tests it missed 15 measured gaps of compounds of Tl, Pb or Bi by 0.4 eV on average, mostly too low, and eight refractive indices were 4% too high."}, "notes": ["Each transition is smeared by 0.1 eV, which limits how well an onset is placed.", "In our tests on five halides of Tl or Pb, HSE06's gap with the coupling was 0.4 to 1.0 eV narrower than the measured one.", "The remaining notes are on the crystal's structure and ground state.", "Without spin–orbit coupling, the gap in r²SCAN of a compound of Pb, Bi or Po can be far wider than the real one, as it is in PbTe and Bi₂Te₃.", "With spin–orbit coupling a gap in r²SCAN is usually too narrow, so it needn't be nearer the real one than the gap without."], "structure": {"cell": {"a": 11.446, "b": 6.516, "c": 6.945, "beta": 124.82}, "sites": [["Tl", "2a", 0, 0, 0], ["Tl", "4i", 0.2502, 0, 0.7251], ["Bi", "2d", 0, 0.5, 0.5], ["F", "4i", 0.2813, 0, 0.1602], ["F", "8j", 0.08, 0.2576, 0.3658]], "relaxed_in": "r²SCAN", "starting_structure": "a calculated one from the Alexandria database"}, "values": {"refractive_index_at_long_wavelengths": 1.86, "electronic_permittivity": 3.46, "refractive_index_at_589_nm": 1.92, "refractive_index_at_589_nm_by_polarisation": {"at 19° from c": 1.9, "along b": 1.92, "at 54° from a": 1.93}, "birefringence_at_long_wavelengths": 0.019, "birefringence_at_589_nm": 0.024, "abbe_number": 20, "onset_of_direct_absorption_at_1_per_μm_eV": 4.13, "onset_above_band_gap_eV": 0.54, "onset_of_direct_absorption_at_10_per_μm_eV": 4.3, "direct_absorption_at_589_nm_per_μm": 0, "efficiency_of_an_ideal_solar_cell_0.5_μm_thick_by_direct_absorption_percent": 0.0}, "ground_state": {"method": "r²SCAN", "program": "dft", "energy_above_hull_meV_per_atom": 49, "magnetic_order": "none"}, "notes_on_the_results": {"notes": ["Every transition is moved up by 0.76 eV, which without the coupling would make the least direct gap 4.50 eV, as in HSE06. The coupling narrows r²SCAN's least direct gap by 0.36 eV, to 3.37 eV, which the shift makes 4.13 eV. It narrows r²SCAN's band gap by 0.25 eV, and the same change turns the 3.83 eV in HSE06 into 3.59 eV.", "All polarisations reach 1 per μm together, at 4.13 eV.", "Up to 11 eV, the mean ε₂, smoothed by 0.1 eV, has peaks of 3.7 at 5.7 eV and 4.6 at 7.5 eV.", "Without the coupling, by the same functional and shift, absorption would reach 1 per μm at 4.50 eV, which is 0.67 eV above its band gap of 3.83 eV; the spread between polarisations would be 0.39 eV; the index at 589 nm would be 1.88; the Abbe number would be 24.3; a film's efficiency would be 0.0%.", "The remaining notes are on the crystal's structure and ground state.", "Another structure of this formula, one from Alexandria in space group P2_1/c, lies 6 meV per atom below the crystal."]}, "run_times": {"this_property": ["r²SCAN single point, 2 runs (10 atoms): 6 s (48 k-points) and 18 s (192 k-points) on 4 vCPUs (Intel Xeon).", "HSE06 single point with band energies (10 atoms, 3×3×3 k-mesh, bands at 3 k-points): 16 s on 16 vCPUs (Intel Xeon).", "r²SCAN+SOC single point with band energies (10 atoms, 48 k-points, with a search for the band edges over many further k-points): 10 s on 16 vCPUs (Intel Xeon).", "r²SCAN+SOC single point with independent-particle optics (10 atoms, 4×4×4 k-mesh, 12×12×12 k-mesh for the optics, 178 bands): 3.8 min on 16 vCPUs (Intel Xeon).", "r²SCAN single point with independent-particle optics (10 atoms, 4×4×4 k-mesh, 12×12×12 k-mesh for the optics, 89 bands): 24 s on 16 vCPUs (AMD EPYC).", "r²SCAN single point with independent-particle optics (10 atoms, 72 k-points, 36-point k-mesh for the optics, 89 bands, k·p interpolation between the k-points): 43 s on 4 vCPUs (Intel Xeon).", "Together these used 79 vCPU-minutes."]}}